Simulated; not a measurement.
{"formula": "InVO(PO4)", "space_group": "P-1", "property": "band gap", "method": {"name": "HSE06, without phonons or spin–orbit coupling", "program": "dft", "known_error": "In our tests on seven magnetic oxides of Ti or V, HSE06's gap was 0.9 to 2.2 eV wider than the measured one."}, "notes": ["Whether the gap is direct is judged in the zone of the magnetic cell, which is twice as large as the crystal's primitive cell and folds its bands.", "Excitations within a partly filled d shell can absorb light far below this gap.", "HSE06 with spin–orbit coupling isn't set up here for magnets.", "Spin–orbit coupling, which is left out, may change this gap.", "The remaining notes are on the crystal's structure and ground state.", "r²SCAN+U can choose the wrong magnetic order, or give one to a crystal that really has none."], "values": {"band_gap_eV": 2.95, "gap_type": "indirect", "least_direct_gap_eV": 3.05, "band_gap_with_spin_orbit_eV": null, "sizes_of_the_largest_moments_within_atomic_spheres_μB": {"V": 1.53}}, "structure": {"cell": {"a": 5.11, "b": 6.28, "c": 6.674, "alpha": 109.38, "beta": 108.75, "gamma": 95.45}, "sites": [["In", "2i", 0.0748, 0.2922, 0.0134], ["V", "2i", 0.3414, 0.8673, 0.7445], ["P", "2i", 0.3312, 0.3117, 0.5988], ["O", "2i", 0.0801, 0.2909, 0.3849], ["O", "2i", 0.2318, 0.1649, 0.7173], ["O", "2i", 0.2697, 0.9903, 0.0394], ["O", "2i", 0.4222, 0.7696, 0.4629], ["O", "2i", 0.4384, 0.5653, 0.7745]], "relaxed_in": "r²SCAN+U (U = 1 eV on V)", "starting_structure": "a guess, made by putting other elements into another crystal's structure, and relaxing or resizing it with learned potentials"}, "ground_state": {"method": "r²SCAN+U", "program": "dft", "energy_above_hull_meV_per_atom": 0, "band_gap_eV": 1.58, "magnetic_order": "antiferromagnetic"}, "run_times": {"this_property": ["HSE06 single point with band energies (32 atoms, 24 k-points, bands at 6 k-points, spin-polarised): 3.1 min on 16 vCPUs (AMD EPYC)."]}}